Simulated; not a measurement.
{"material": "Pnma Ru₄Si₃(001) on Pm-3m NbIr₃(100)", "family": "joints between two conductors", "design": {"substrate": "NbIr3", "film": "Ru4Si3", "fit": 1}, "method": "One abrupt interface between two stoichiometric slabs in vacuum, at 0 K, with the film strained to the substrate. Indices are on the axes of each space group's standard setting. Each crystal was relaxed beforehand in r²SCAN+rVV10 in VASP. The learned potential PET-MAD ranked its faces and endings, and with D3 chose the arrangement, and but for magnetic metals and some other magnets set the film's thinning and inner displacements and each slab's far face, which DFT holds as they are. r²SCAN+rVV10 in our DFT code (PAW, 480 eV, dipole correction) relaxed up to 6 Å on each side of the interface, and the same atoms of each slab alone, for up to three pairs of endings. The values are those of the pair with the highest work of separation less the cost of its two cuts, which is the potential's less what the bare slabs gain in DFT.", "check_against_measurements": {"summary": "The works were compared with published values for 30 pairs. The 6 pairs of solid elements, whose values rest on estimated surface energies, were 0.27 J/m² off (root mean square), but the 24 of a metal on a carbide, nitride or boride, mostly measured as liquid drops and then raised by 28% (the median by which the solid metals' calculated surface energies exceed their liquids' measured surface tensions), were 1.3 J/m² too high on average, and their differences hardly beat predicting none (1.15 against 1.26 J/m²). The work functions of 41 faces, nearly all of elements, were 0.31 eV off, and 0.11 eV too low on average. Works between other compounds, and the distance, are unchecked. About a fifth of the library was added after this comparison: most of its magnets, ordered alloys and semimetals, every crystal of over 24 atoms, and those with Pr, Nd or a noble gas.", "properties": {"work of separation": {"bar": "missed, with an error in a change of 1.18 J/m², against a bar of 0.45 and 1.44 for predicting no change", "least_change_taken_as_resolved": "1.45 J/m²"}, "contact potential": {"bar": "missed, with an error in a change of 0.41 eV, against a bar of 0.30 and 0.82 for predicting no change", "least_change_taken_as_resolved": "0.45 eV"}}}, "warnings": ["Only those faces of Ru₄Si₃ that have small cells were tried, so it may have one of lower energy.", "Nothing tests how far the two crystals would react in time, or whether this interface could be grown. Other faces, endings or oxygen contents can give very different values."], "substrate": {"formula": "NbIr3", "space_group": "Pm-3m", "lattice_lengths_A": [3.888, 3.888, 3.888], "face": "(100)", "cells_in_the_ending": 1, "outer_planes_before_relaxing": "NbIr, Ir₂ at 1.9 Å", "on_the_relaxed_bare_face": "each element's outermost atom lies at a depth of 0.0 Å for Nb and 0.1 Å for Ir", "bare_work_function_eV": 5.09}, "film": {"formula": "Ru4Si3", "space_group": "Pnma", "lattice_lengths_A": [5.172, 4.007, 17.111], "face": "(001)", "cells_in_the_ending": 1, "outer_planes_before_relaxing": "RuSi, Ru at 1.0 Å, Si at 1.5 Å, Ru at 2.3 Å", "on_the_relaxed_bare_face": "each element's outermost atom lies at a depth of 0.0 Å for Si and 0.2 Å for Ru", "note": "The lattice lengths are the unstrained crystal's, and the bare levels the strained film's.", "bare_work_function_eV": 4.54}, "fit": "3 cells of Ru₄Si₃(001) on 4 of NbIr₃(100), with [010] along [010], in 60.5 Å² and 132 atoms; the film is strained by +0.2% and −3.0% in the plane and +1.8% along its normal", "values": {"work_of_separation_J_per_m2": 4.99, "shortest_distance_across_A": 2.26, "contact_potential_eV": -0.54}, "standard_errors": {"work_of_separation_J_per_m2": 0.08, "contact_potential_eV": 0.06, "shortest_distance_across_A": 0.01}, "definitions": {"work_of_separation_J_per_m2": "The energy to part the interface into two relaxed slabs, with the film still strained.", "shortest_distance_across_A": "The shortest distance between an atom of the substrate and one of the film.", "contact_potential_eV": "The film's work function less the substrate's, on the bare faces that join.", "standard_errors": "Rough allowances for tied endings, a field in a slab, charge in r²SCAN's bands or a semimetal's gap on the k-mesh. They aren't statistical, and leave out the method's own error."}, "search": ["the learned potential PET-MAD, with D3's dispersion, relaxed 48 placings of 6 pairs of endings, and has a work of separation of 5.22 J/m² for this one", "NbIr₃ ends, before relaxing and in one cell of its face, in NbIr, Ir₂ at 1.9 Å", "Ru₄Si₃ ends, before relaxing and in one cell of its face, in RuSi, Ru at 1.0 Å, Si at 1.5 Å, Ru at 2.3 Å"], "other_endings": ["in the same DFT with Ru₄Si₃ ending in RuSi, RuSi at 1.1 Å, RuSi at 2.4 Å, which ranks 0.15 J/m² behind: contact potential −0.42 eV and work of separation 4.82 J/m², with a bare work function of 4.67 eV for Ru₄Si₃ and Si–Ir nearest across (its joined cell's furthest atom, of Nb, moved 0.21 Å)", "in the same DFT with NbIr₃ ending in Ir₂, NbIr at 1.9 Å, which ranks 0.23 J/m² behind: contact potential −0.49 eV and work of separation 4.75 J/m², with a bare work function of 5.03 eV for NbIr₃ and Si–Ir nearest across (its joined cell's furthest atom, of Ru, moved 0.26 Å)", "another pair of endings ties with the first, in this ranking or in the potential's alone, so its values could have come first"], "bonding": "shortest distance across 2.26 Å (Si–Ir, the film's atom first); contacts within 1.17 times their covalent radii and 0.7 Å of both atoms' shortest: Si–Ir 5.0 per nm² at 2.26–2.51 Å, Ru–Ir 6.6 per nm² at 2.37–2.86 Å, Ru–Nb 13.2 per nm² at 2.69–3.12 Å, Si–Nb 6.6 per nm² at 2.72–2.85 Å", "structure": {"cell_A": [[3.888, 0.0, 0.0], [0.0, 15.551, 0.0], [0.0, 0.0, 40.96]], "symbols": "Ir Ir Nb Ir Ir Ir Nb Ir Ir Ir Nb Ir Ir Ir Nb Ir Ir Ir Nb Ir Ir Ir Nb Ir Ir Ir Nb Ir Ir Ir Nb Ir Ir Ir Nb Ir Ir Ir Nb Ir Ir Ir Nb Ir Ir Ir Nb Ir Si Ru Ru Si Si Ru Ru Si Ru Ru Si Ru Ru Si Si Ru Ru Si Si Ru Ru Si Ru Ru Si Ru Ru Si Si Ru Ru Si Si Ru Ru Si Ru Ru Si Ru Ru Si Si Ru Ru Si Si Ru Ru Si Ru Ru Si Ru Ru Si Si Ru Ru Si Si Ru Ru Si Ru Ru Si Ru Ru Si Si Ru Ru Si Si Ru Ru Si Ru Ru Si Ru Ru Si", "substrate_atoms": 48, "positions_from_the_learned_potential_A": [[0.0, 1.94, 6.7], [1.95, 15.55, 6.7], [0.0, 0.0, 8.46], [1.94, 1.94, 8.52], [3.89, 1.94, 10.5], [1.94, 15.55, 10.5], [3.89, 0.0, 12.41], [1.94, 1.94, 12.43], [3.89, 1.93, 14.38], [1.94, 15.53, 14.42], [3.89, 0.03, 16.5], [1.94, 1.98, 16.18], [0.0, 5.83, 6.7], [1.95, 3.89, 6.7], [0.0, 3.89, 8.46], [1.94, 5.83, 8.52], [3.89, 5.83, 10.5], [1.94, 3.89, 10.5], [3.89, 3.89, 12.42], [1.94, 5.84, 12.45], [3.89, 5.84, 14.49], [1.94, 3.91, 14.36], [3.89, 3.88, 16.42], [1.94, 5.82, 16.35], [0.0, 9.72, 6.7], [1.95, 7.77, 6.7], [0.0, 7.78, 8.46], [1.94, 9.72, 8.52], [3.89, 9.72, 10.5], [1.94, 7.77, 10.5], [3.89, 7.76, 12.39], [1.94, 9.7, 12.4], [3.89, 9.72, 14.31], [1.94, 7.76, 14.39], [3.89, 7.86, 16.39], [1.94, 9.75, 16.1], [0.0, 13.61, 6.7], [1.95, 11.66, 6.7], [0.0, 11.66, 8.46], [1.94, 13.61, 8.52], [3.89, 13.61, 10.5], [1.94, 11.66, 10.5], [3.89, 11.68, 12.38], [1.94, 13.62, 12.42], [3.89, 13.61, 14.4], [1.94, 11.66, 14.31], [3.89, 11.6, 16.32], [1.94, 13.54, 16.23], [3.88, 10.1, 34.26], [3.88, 12.83, 34.22], [1.94, 11.01, 33.19], [1.94, 13.74, 33.22], [3.88, 11.93, 31.99], [3.88, 9.37, 31.86], [1.94, 12.73, 30.92], [1.94, 9.96, 30.5], [3.88, 11.13, 29.67], [3.88, 13.72, 29.22], [1.94, 12.53, 28.44], [1.94, 10.14, 27.94], [3.88, 11.98, 26.97], [3.88, 9.32, 26.89], [1.94, 11.13, 25.7], [1.94, 13.61, 25.59], [3.88, 10.25, 24.6], [3.89, 12.73, 24.49], [1.94, 14.52, 23.38], [1.94, 11.89, 23.27], [3.88, 13.72, 22.29], [3.89, 11.36, 21.78], [1.94, 10.16, 21.07], [1.94, 12.74, 20.58], [0.0, 13.84, 19.8], [3.89, 11.25, 19.22], [1.94, 14.6, 18.48], [1.94, 12.06, 18.19], [3.88, 4.92, 34.26], [3.88, 7.65, 34.22], [1.94, 5.83, 33.19], [1.94, 8.56, 33.22], [3.88, 6.75, 31.99], [3.88, 4.18, 31.86], [1.94, 7.55, 30.92], [1.94, 4.78, 30.5], [3.88, 5.95, 29.67], [3.88, 8.54, 29.22], [1.94, 7.35, 28.44], [1.94, 4.95, 27.94], [3.88, 6.8, 26.97], [3.88, 4.14, 26.89], [1.94, 5.95, 25.7], [1.94, 8.43, 25.59], [3.88, 5.06, 24.6], [3.89, 7.54, 24.49], [1.94, 9.34, 23.33], [1.94, 6.68, 23.21], [3.89, 8.52, 22.24], [3.89, 6.15, 21.56], [1.94, 4.93, 20.85], [1.94, 7.54, 20.55], [0.0, 8.87, 19.79], [3.89, 5.85, 18.83], [1.94, 9.39, 18.49], [1.94, 7.06, 18.3], [3.88, 15.28, 34.26], [3.88, 2.47, 34.22], [1.94, 0.65, 33.19], [1.94, 3.37, 33.22], [3.88, 1.57, 31.99], [3.88, 14.55, 31.86], [1.94, 2.36, 30.92], [1.94, 15.14, 30.5], [3.88, 0.76, 29.67], [3.88, 3.36, 29.22], [1.94, 2.16, 28.44], [1.94, 15.32, 27.94], [3.88, 1.61, 26.97], [3.88, 14.5, 26.89], [1.94, 0.76, 25.7], [1.94, 3.24, 25.59], [3.88, 15.43, 24.6], [3.89, 2.36, 24.49], [1.94, 4.21, 23.28], [1.94, 1.56, 23.28], [3.88, 3.4, 22.23], [3.89, 0.99, 21.85], [1.94, 15.31, 21.15], [1.94, 2.31, 20.58], [3.89, 3.51, 19.71], [3.89, 0.62, 19.4], [1.94, 3.89, 18.28], [1.94, 1.47, 18.38]], "relaxed_positions_A": [[0.0, 1.94, 6.7], [1.95, 15.55, 6.7], [0.0, 0.0, 8.46], [1.94, 1.94, 8.52], [3.89, 1.94, 10.5], [1.94, 15.55, 10.5], [3.89, 0.01, 12.4], [1.94, 1.94, 12.43], [3.89, 1.92, 14.39], [1.94, 15.54, 14.42], [3.89, 0.04, 16.44], [1.94, 1.97, 16.19], [0.0, 5.83, 6.7], [1.95, 3.89, 6.7], [0.0, 3.89, 8.46], [1.94, 5.83, 8.52], [3.89, 5.83, 10.5], [1.94, 3.89, 10.5], [3.89, 3.89, 12.41], [1.94, 5.84, 12.44], [3.89, 5.83, 14.46], [1.94, 3.9, 14.36], [3.89, 3.87, 16.44], [1.94, 5.81, 16.35], [0.0, 9.72, 6.7], [1.95, 7.77, 6.7], [0.0, 7.78, 8.46], [1.94, 9.72, 8.52], [3.89, 9.72, 10.5], [1.94, 7.77, 10.5], [3.89, 7.75, 12.38], [1.94, 9.7, 12.4], [3.89, 9.72, 14.35], [1.94, 7.76, 14.42], [3.89, 7.8, 16.35], [1.94, 9.75, 16.13], [0.0, 13.61, 6.7], [1.95, 11.66, 6.7], [0.0, 11.66, 8.46], [1.94, 13.61, 8.52], [3.89, 13.61, 10.5], [1.94, 11.66, 10.5], [3.89, 11.67, 12.37], [1.94, 13.62, 12.42], [3.89, 13.61, 14.4], [1.94, 11.67, 14.32], [3.89, 11.64, 16.3], [1.94, 13.57, 16.22], [3.89, 10.05, 34.3], [3.88, 12.79, 34.26], [1.94, 10.97, 33.23], [1.94, 13.7, 33.26], [3.89, 11.89, 32.03], [3.88, 9.32, 31.9], [1.94, 12.68, 30.96], [1.94, 9.91, 30.54], [3.88, 11.08, 29.71], [3.89, 13.68, 29.26], [1.94, 12.48, 28.48], [1.94, 10.09, 27.98], [3.89, 11.94, 27.01], [3.89, 9.27, 26.93], [1.94, 11.08, 25.74], [1.94, 13.56, 25.63], [3.89, 10.2, 24.64], [3.89, 12.68, 24.53], [1.94, 14.5, 23.4], [1.94, 11.86, 23.29], [3.89, 13.69, 22.32], [3.89, 11.36, 21.75], [1.94, 10.12, 21.08], [1.94, 12.7, 20.57], [-0.0, 13.84, 19.86], [3.89, 11.19, 19.24], [1.94, 14.52, 18.5], [1.94, 11.99, 18.18], [3.89, 4.87, 34.3], [3.88, 7.6, 34.26], [1.94, 5.78, 33.23], [1.94, 8.51, 33.26], [3.89, 6.7, 32.03], [3.88, 4.14, 31.9], [1.94, 7.5, 30.96], [1.94, 4.73, 30.54], [3.88, 5.9, 29.71], [3.89, 8.49, 29.26], [1.94, 7.3, 28.48], [1.94, 4.91, 27.98], [3.89, 6.75, 27.01], [3.89, 4.09, 26.93], [1.94, 5.9, 25.74], [1.94, 8.38, 25.63], [3.89, 5.02, 24.64], [3.89, 7.5, 24.53], [1.94, 9.3, 23.36], [1.94, 6.65, 23.24], [3.89, 8.47, 22.27], [3.89, 6.13, 21.59], [1.94, 4.92, 20.88], [1.94, 7.51, 20.54], [-0.0, 8.86, 19.82], [3.89, 5.86, 18.79], [1.94, 9.4, 18.47], [1.94, 7.05, 18.29], [3.89, 15.24, 34.3], [3.88, 2.42, 34.26], [1.94, 0.6, 33.23], [1.94, 3.33, 33.26], [3.89, 1.52, 32.03], [3.88, 14.51, 31.9], [1.94, 2.32, 30.96], [1.94, 15.1, 30.54], [3.88, 0.72, 29.71], [3.89, 3.31, 29.26], [1.94, 2.12, 28.48], [1.94, 15.27, 27.98], [3.89, 1.57, 27.01], [3.89, 14.46, 26.93], [1.94, 0.72, 25.74], [1.94, 3.2, 25.63], [3.89, 15.38, 24.64], [3.89, 2.31, 24.53], [1.94, 4.17, 23.31], [1.94, 1.54, 23.29], [3.89, 3.38, 22.25], [3.89, 1.0, 21.83], [1.94, 15.29, 21.13], [1.94, 2.3, 20.56], [3.89, 3.51, 19.74], [3.89, 0.57, 19.41], [1.94, 3.9, 18.3], [1.94, 1.43, 18.38]], "largest_force_eV_per_A": 0.051}, "run_times": ["structure search with the learned potential PET-MAD and D3 (132 atoms): 275 s on 16 vCPUs (Intel Xeon).", "r²SCAN+rVV10 relaxation of a slab in our DFT code, 7 runs (48 to 132 atoms): 73 to 692 s each on 16 vCPUs (AMD EPYC, Intel Xeon).", "r²SCAN+rVV10 single point of a slab in our DFT code, 7 runs (48 to 132 atoms): 43 to 297 s each on 16 vCPUs (AMD EPYC)."]}